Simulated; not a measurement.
{"formula": "FrTl4Br5", "space_group": "Immm", "property": "relaxed structure and formation energy", "method": {"name": "r²SCAN+rVV10", "program": "our DFT code", "known_error": "On compounds with a large volume per atom in our tests, it missed measured formation enthalpies by 0.06 eV per atom and volumes by 1.7% on average."}, "notes": ["A learned potential took the relaxation's first steps, and DFT finished it. No distortion of lower symmetry was looked for, except any that an order of spins or orbitals brings, so the crystal may be unstable against one.", "The values with spin–orbit coupling rest on a further run, with no atom moved. All the others leave it out. In our tests on six compounds, our DFT code and VASP differed by 0.01 eV per atom on average in the coupling's effect on the formation energy.", "The hull is built from a list of measured and predicted phases of these elements, in the same method. Most of those were relaxed by a learned potential and then loosely by DFT, which in a few left the potential's cell as it was.", "A label such as Tl1 counts that element's sites, in the structure's order.", "The formation energy is relative to bcc Fr (a calculated form, as the solid has never been made), hcp Tl and solid Br₂.", "Our list of phases has no other structure of this formula, so none was compared.", "Nearly all the compounds of Fr from which the hull is built are copies of like elements' compounds, so a missing competing phase is likelier than usual.", "Francium has no stable isotope, so this crystal is radioactive.", "Without spin–orbit coupling, the gap in r²SCAN+rVV10 of a halide of Tl or Pb is typically about 10% too narrow.", "With spin–orbit coupling a gap in r²SCAN+rVV10 is usually too narrow, so it needn't be nearer the real one than the gap without."], "values": {"formation_energy_eV_per_atom": -1.109, "energy_above_hull_meV_per_atom": 52, "band_gap_eV": 2.82, "gap_is_direct": false, "least_direct_gap_eV": 2.87, "density_g_per_cm3": 6.2, "volume_Å3_per_atom": 38.56, "magnetic_order": "none", "formation_energy_with_spin_orbit_eV_per_atom": -1.042, "band_gap_with_spin_orbit_eV": 2.57, "least_direct_gap_with_spin_orbit_eV": 2.61, "dimensions_of_bonding": 3, "is_polar": false, "nearest_neighbours_Å": {"Tl–Br": 3.25, "Fr–Br": 3.4}, "neighbours": {"Fr": "6 Br (2 at 3.40 and 4 at 3.62 Å) [FrBr₆ octahedron, angles 82 to 98°]", "Tl1": "6 Br (2 at 3.25, 2 at 3.34 and 2 at 3.41 Å) [TlBr₆ octahedron, angles 86 to 94°]", "Tl2": "6 Br (2 at 3.25, 2 at 3.39 and 2 at 3.41 Å) [TlBr₆ octahedron, angles 86 to 94°]", "Br1": "4 Tl at 3.39 Å and 2 Fr at 3.40 Å", "Br2": "4 Tl (2 at 3.25 and 2 at 3.41 Å) and 2 Fr at 3.62 Å", "Br3": "6 Tl (2 at 3.25, 2 at 3.34 and 2 at 3.41 Å)"}, "lowest_mixture_of_other_formulas": [{"formula": "TlBr", "space_group": "Pm-3m", "share_of_atoms": 0.8, "formation_energy_eV_per_atom": -0.954, "structure_is_from": "the Materials Project"}, {"formula": "FrBr", "space_group": "Pm-3m", "share_of_atoms": 0.2, "formation_energy_eV_per_atom": -1.992, "structure_is_by_analogy": true}], "energy_above_that_mixture_meV_per_atom": 52}, "structure": {"cell": {"a": 4.734, "b": 6.795, "c": 23.975}, "sites": [["Fr", "2a", 0, 0, 0], ["Tl", "4i", 0, 0, 0.2072], ["Tl", "4i", 0, 0, 0.3985], ["Br", "2d", 0.5, 0, 0.5], ["Br", "4j", 0.5, 0, 0.1144], ["Br", "4j", 0.5, 0, 0.3055]], "relaxed_in": "r²SCAN+rVV10", "before_relaxation": {"source": "a guess, made by putting other elements into another crystal's structure, with its cell estimated from like compounds, by learned potentials and a fit to DFT's volumes", "space_group": "Immm", "cell": {"a": 4.818, "b": 6.863, "c": 24.172}, "sites": [["Fr", "2a", 0, 0, 0], ["Tl", "4i", 0, 0, 0.2058], ["Tl", "4i", 0, 0, 0.3981], ["Br", "2d", 0.5, 0, 0.5], ["Br", "4j", 0.5, 0, 0.1117], ["Br", "4j", 0.5, 0, 0.3044]]}}, "notes_on_the_results": {"notes": ["Through its 6 Br, Tl1 shares edges with 11 Tl, and corners with 4 Tl (Tl–Br–Tl 170 to 178°). Through its 6 Br, Tl2 shares edges with 8 Tl, and corners with 6 Tl (Tl–Br–Tl 170 to 180°). That count leaves out Fr.", "The relaxed crystal is itself among the listed phases, one built by analogy with a form of CsTl₄Br₅.", "No moments survive from a start with parallel spins.", "The band gap is indirect, from the zone-boundary point k = (0.5, 0.5, 0.5) to a point near k = (0, 0.43, 1). The least direct gap lies at a point near k = (0, 0.54, 0). Here k is in the reciprocal axes of the conventional cell."]}, "run_times": {"relaxation_and_ground_state": ["The learned potential PET-MAD, first guess at the structure, which DFT may not use (10 atoms): 9 s on 4 vCPUs (Intel Xeon).", "Our DFT code, r²SCAN+rVV10 single point, 2 runs (10 atoms): 58 s (15 k-points) and 2.5 min (25 k-points, spin-polarised) on 4 vCPUs (Intel Xeon).", "Our DFT code, r²SCAN+rVV10 relaxation (10 atoms, 25 k-points, 8 steps): 4.4 min on 4 vCPUs (Intel Xeon).", "Our DFT code, r²SCAN+rVV10 relaxation (10 atoms, 96 k-points, 2 steps): 23 s on 16 vCPUs (Intel Xeon).", "Our DFT code, r²SCAN+rVV10 single point with band energies (10 atoms, 25 k-points, bands at 59 k-points): 23 s on 16 vCPUs (Intel Xeon).", "Our DFT code, r²SCAN+rVV10 single point with band energies (10 atoms, 25 k-points, bands at 31 k-points): 65 s on 4 vCPUs (Intel Xeon).", "Our DFT code, r²SCAN+rVV10+SOC single point with band energies, 2 runs (10 atoms, 15 k-points): 55 s (bands at 12 k-points) and 2.6 min (with a search for the band edges over many further k-points) on 16 vCPUs.", "Together these used 1.8 vCPU-hours."]}}